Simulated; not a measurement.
{"material": "amorphous Al₀.₈Hf₀.₂O₁.₆ on monolayer MoSe₂", "family": "amorphous insulators on monolayer channels", "design": {"channel": "MoSe2", "host": "Al", "guest": "Hf", "share": 0.2, "nitrogen": 0}, "what": "one periodic stack of amorphous Al₀.₈Hf₀.₂O₁.₆ and monolayer MoSe₂, with two interfaces", "formula": "Al44Hf11Mo12H8O92Se24", "method": "A stack is periodic, with one perfect trigonal prismatic sheet of 12 formula units between the two faces of a film of the insulator. The film was melted and quenched alone by the learned potential PET-MAD, with every mass set to 25 u, and four hydrogens on each face, which extra anions balance (two H₂O in an oxide). Restraints kept it within 21 Å, the anions apart, and each hydrogen on an anion near its face. That potential, with D3's dispersion, laid the sheet on the film and set the stack's height. Then r²SCAN+rVV10 relaxed its atoms for up to about eight steps at Γ, and r²SCAN at one other k-point lined up the sheet and the film's middle by the potentials at their atoms. The insulator's edges are medians over 6 cells of the glass alone, which PET-MAD quenched and r²SCAN relaxed. They are from PBE0 with 1/ε∞ of exact exchange, in one snapshot of PET-MAD's zero-point and 300 K vibrations. The sheet is cut from the 2H crystal, as r²SCAN+rVV10 relaxes that. Its edges are the free sheet's in HSE06, each moved as spin–orbit coupling moves r²SCAN's. The code is our DFT code, but for the crystal, the spin–orbit shifts and the glass's ε∞, which are VASP's.", "check_against_measurements": {"summary": "This method failed its check, against 20 barriers for holes by photoemission on MoS₂ and WS₂ of one or more layers. A change of insulator was 1.31 eV off (root mean square), where 0.5 was allowed and predicting no change gives 1.28. The values were 1.0 eV off, and the worst, one each of TiO₂ and ZnO, 2.5 eV. Three changes of channel on silica were 0.95 eV off, against 0.57. Six conduction edges by internal photoemission were from 0.4 eV too low to 1.4 eV too high. These figures are from before hydrogen was tethered to the anions in the melt. The channel's gap, which the barrier for electrons subtracts, is unchecked, as are the density, the permittivity and the bonds.", "properties": {}}, "caveats": ["The barriers rest on the dipoles of the film's faces, which the potential and the assumed amount of hydrogen set, and the standard errors leave that out. The potential feels no long-range field, and nothing keeps a film unpolarised. So a stack's barriers are for the film's middle, between faces whose own can differ by 2 eV. An insulator that is grown on a sheet may meet it quite differently, and its screening of the sheet's gap isn't included.", "A stack has a gap if r²SCAN gives it over 0.3 eV at its one k-point. The others are averaged in, and the mean is unsound if they are the majority.", "By our own rule, a cell is partly crystallised if its cations' strongest Bragg peak is over half a perfect crystal's. Glassy ones have 0.15 to 0.4 of it, and some lie between.", "The hybrid's gaps of these glasses can miss those of real films by about 2 eV either way. Silica's is 9.9 eV against a measured 8.9 (Afanas'ev and Stesmans, 2000).", "The quick quench leaves defects in some films, such as molecules of water, or silicon with under four anions."], "this_stack": {"electron_barrier_ev": 2.209, "hole_barrier_ev": 3.072, "r2scan_gap_at_one_k_point_ev": 2.0}, "mean_of_all_stacks": {"electron_barrier_ev": 2.006, "hole_barrier_ev": 3.273, "percent_with_a_gap": 100.0}, "partly_crystallised": false, "strongest_bragg_peak_of_the_cations": 0.205, "closest_pair_across_without_hydrogen": {"atoms": "Se–O", "angstrom": 2.97}, "hydrogens_on_no_anion": 0, "oxygens_with_two_or_more_hydrogens": 0, "quench_ps": 13.8, "structure_from_learned_potential": {"lattice_angstrom": [[11.46, 0.0, 0.0], [-5.73, 9.924, 0.0], [0.0, 0.0, 26.751]], "sites_fractional": [["Mo", 0.1806, 0.664, 0.055], ["Se", 0.8496, 0.3314, 0.9935], ["Se", 0.8472, 0.3312, 0.1161], ["Mo", 0.3455, 0.9958, 0.0549], ["Se", 0.0143, 0.6637, 0.9929], ["Se", 0.0134, 0.6645, 0.1165], ["Mo", 0.1813, 0.1636, 0.0543], ["Se", 0.8462, 0.8299, 0.9926], ["Se", 0.847, 0.8311, 0.1167], ["Mo", 0.3474, 0.4972, 0.0549], ["Se", 0.0134, 0.1639, 0.993], ["Se", 0.0146, 0.1631, 0.1156], ["Mo", 0.5138, 0.8307, 0.055], ["Se", 0.1812, 0.498, 0.9929], ["Se", 0.1808, 0.4974, 0.1168], ["Mo", 0.5133, 0.3311, 0.055], ["Se", 0.1798, 0.9962, 0.9924], ["Se", 0.1794, 0.9968, 0.1162], ["Mo", 0.6801, 0.6641, 0.0549], ["Se", 0.3474, 0.3311, 0.9927], ["Se", 0.3465, 0.3297, 0.1168], ["Mo", 0.846, 0.9961, 0.0546], ["Se", 0.5136, 0.6641, 0.9931], ["Se", 0.5137, 0.6641, 0.1167], ["Mo", 0.6812, 0.1641, 0.0548], ["Se", 0.3468, 0.83, 0.9931], ["Se", 0.3472, 0.8312, 0.1168], ["Mo", 0.8476, 0.4978, 0.0547], ["Se", 0.5123, 0.1631, 0.9939], ["Se", 0.5134, 0.1636, 0.1161], ["Mo", 0.0129, 0.8302, 0.0545], ["Se", 0.6806, 0.4979, 0.9932], ["Se", 0.6803, 0.4971, 0.1167], ["Mo", 0.0152, 0.3318, 0.0549], ["Se", 0.6798, 0.9972, 0.9928], ["Se", 0.6808, 0.9981, 0.1168], ["Al", 0.8287, 0.224, 0.7863], ["O", 0.2098, 0.6147, 0.8248], ["Al", 0.5727, 0.8279, 0.406], ["Al", 0.9777, 0.1295, 0.247], ["O", 0.6064, 0.9996, 0.416], ["Al", 0.1519, 0.8443, 0.6884], ["O", 0.1507, 0.2621, 0.3884], ["O", 0.498, 0.3083, 0.7905], ["Al", 0.2427, 0.7801, 0.5211], ["Al", 0.8221, 0.3005, 0.6216], ["O", 0.5952, 0.1065, 0.3158], ["Hf", 0.1254, 0.1196, 0.5373], ["O", 0.1367, 0.1075, 0.7876], ["O", 0.5673, 0.9337, 0.6484], ["O", 0.2703, 0.8839, 0.4671], ["O", 0.8211, 0.9021, 0.6488], ["Al", 0.8166, 0.5265, 0.6042], ["O", 0.8599, 0.1631, 0.6176], ["O", 0.8959, 0.8852, 0.8196], ["Al", 0.4394, 0.405, 0.8247], ["O", 0.2739, 0.7967, 0.7218], ["O", 0.1523, 0.9131, 0.7489], ["O", 0.9201, 0.2266, 0.2153], ["Al", 0.4165, 0.6427, 0.4703], ["O", 0.2185, 0.0942, 0.3178], ["O", 0.2947, 0.4697, 0.4652], ["O", 0.0971, 0.8409, 0.838], ["O", 0.0985, 0.1173, 0.8751], ["O", 0.6786, 0.2347, 0.2195], ["Al", 0.2575, 0.6954, 0.375], ["O", 0.8534, 0.7934, 0.7341], ["O", 0.8278, 0.9664, 0.4471], ["O", 0.1304, 0.7467, 0.3846], ["O", 0.5905, 0.7648, 0.4643], ["O", 0.5321, 0.519, 0.7125], ["Al", 0.9671, 0.292, 0.4877], ["Al", 0.5134, 0.6384, 0.7456], ["Al", 0.5664, 0.2574, 0.563], ["O", 0.657, 0.9216, 0.5502], ["O", 0.9198, 0.294, 0.4258], ["O", 0.4499, 0.5937, 0.5407], ["Al", 0.7355, 0.0954, 0.5622], ["Hf", 0.4635, 0.7797, 0.5792], ["O", 0.1467, 0.6779, 0.5776], ["O", 0.7935, 0.535, 0.7441], ["O", 0.984, 0.0861, 0.7123], ["O", 0.9537, 0.9755, 0.3565], ["Hf", 0.0161, 0.3395, 0.356], ["Al", 0.2118, 0.2991, 0.4489], ["O", 0.6732, 0.1966, 0.5866], ["Hf", 0.8376, 0.9614, 0.7617], ["Al", 0.1057, 0.1384, 0.3431], ["O", 0.098, 0.1623, 0.6108], ["O", 0.348, 0.1096, 0.2197], ["O", 0.9318, 0.157, 0.808], ["O", 0.6995, 0.3089, 0.8993], ["O", 0.069, 0.0576, 0.2273], ["Hf", 0.5772, 0.5673, 0.5832], ["O", 0.633, 0.8051, 0.73], ["O", 0.8103, 0.0263, 0.2709], ["O", 0.911, 0.3757, 0.7508], ["O", 0.718, 0.0482, 0.7607], ["O", 0.2393, 0.3595, 0.6818], ["Al", 0.736, 0.8651, 0.5043], ["Al", 0.1988, 0.0442, 0.2523], ["O", 0.2715, 0.1966, 0.4718], ["Al", 0.8942, 0.7698, 0.5247], ["Al", 0.6503, 0.8455, 0.6646], ["O", 0.8325, 0.1201, 0.3626], ["O", 0.5666, 0.7085, 0.6243], ["Al", 0.7911, 0.1069, 0.4279], ["Hf", 0.358, 0.0866, 0.4685], ["Al", 0.4039, 0.3575, 0.6823], ["O", 0.2896, 0.933, 0.6471], ["O", 0.9079, 0.3841, 0.8416], ["Hf", 0.6842, 0.3783, 0.835], ["O", 0.1591, 0.5281, 0.3576], ["O", 0.6601, 0.8291, 0.3545], ["Al", 0.9486, 0.9244, 0.4207], ["O", 0.1249, 0.9606, 0.4145], ["Al", 0.192, 0.4597, 0.714], ["Al", 0.1096, 0.2325, 0.8164], ["O", 0.8133, 0.4225, 0.6613], ["Al", 0.8964, 0.7882, 0.6702], ["O", 0.8051, 0.1567, 0.5026], ["O", 0.9154, 0.6551, 0.5598], ["O", 0.1319, 0.3968, 0.7769], ["Al", 0.4634, 0.2012, 0.7315], ["O", 0.0639, 0.9373, 0.6675], ["O", 0.3248, 0.6844, 0.5151], ["Al", 0.4082, 0.897, 0.6774], ["O", 0.5515, 0.328, 0.6877], ["O", 0.0709, 0.445, 0.5157], ["Hf", 0.7576, 0.1854, 0.2757], ["O", 0.7523, 0.6182, 0.6447], ["O", 0.3943, 0.7111, 0.4118], ["O", 0.6665, 0.2087, 0.8004], ["Hf", 0.2302, 0.9397, 0.3549], ["O", 0.0573, 0.2048, 0.4833], ["Hf", 0.9088, 0.7097, 0.7915], ["O", 0.4229, 0.1777, 0.5977], ["Al", 0.6746, 0.4962, 0.6973], ["O", 0.309, 0.1867, 0.7104], ["Al", 0.0124, 0.5614, 0.5387], ["O", 0.3468, 0.733, 0.6408], ["Hf", 0.2341, 0.8057, 0.7939], ["Al", 0.1374, 0.0565, 0.7227], ["Al", 0.5106, 0.0221, 0.3679], ["O", 0.0604, 0.2267, 0.301], ["Al", 0.183, 0.6056, 0.6282], ["O", 0.7223, 0.715, 0.5339], ["Al", 0.0927, 0.7907, 0.4438], ["O", 0.2125, 0.4858, 0.5992], ["O", 0.4836, 0.059, 0.7235], ["O", 0.9955, 0.6905, 0.6771], ["O", 0.0328, 0.6285, 0.773], ["O", 0.3421, 0.5909, 0.7411], ["Al", 0.5626, 0.0403, 0.7772], ["O", 0.937, 0.9444, 0.5329], ["O", 0.1642, 0.8809, 0.279], ["O", 0.2407, 0.3255, 0.5474], ["O", 0.7948, 0.5774, 0.8404], ["O", 0.8917, 0.3495, 0.3083], ["Al", 0.243, 0.4811, 0.532], ["O", 0.4183, 0.4127, 0.6197], ["O", 0.2158, 0.0052, 0.5396], ["Al", 0.2984, 0.5296, 0.8063], ["Al", 0.0703, 0.9799, 0.8353], ["O", 0.0928, 0.5168, 0.6829], ["Al", 0.9477, 0.0772, 0.6458], ["O", 0.5336, 0.4031, 0.8761], ["O", 0.3631, 0.8659, 0.3471], ["O", 0.0776, 0.6714, 0.4879], ["O", 0.4023, 0.0791, 0.3936], ["O", 0.3852, 0.9063, 0.5588], ["Al", 0.3266, 0.0096, 0.5885], ["O", 0.5257, 0.1945, 0.5018], ["Al", 0.2357, 0.3458, 0.6134], ["O", 0.2731, 0.3687, 0.8361], ["O", 0.6535, 0.4357, 0.5737], ["Al", 0.9369, 0.5224, 0.7112], ["O", 0.9298, 0.7825, 0.4581], ["O", 0.4811, 0.5749, 0.8087], ["O", 0.8965, 0.4335, 0.5781], ["Al", 0.0411, 0.4871, 0.7984], ["Al", 0.8007, 0.9693, 0.3333], ["O", 0.4249, 0.9221, 0.8115], ["H", 0.9771, 0.3177, 0.2044], ["H", 0.6049, 0.2513, 0.2236], ["H", 0.1623, 0.8062, 0.2621], ["H", 0.4122, 0.0839, 0.2301], ["H", 0.9071, 0.3718, 0.8774], ["H", 0.6258, 0.2659, 0.9226], ["H", 0.5666, 0.4654, 0.9037], ["H", 0.0625, 0.1155, 0.9079]]}, "structure_after_r2scan": {"lattice_angstrom": [[11.46, 0.0, 0.0], [-5.73, 9.924, 0.0], [0.0, 0.0, 26.751]], "sites_fractional": [["Mo", 0.1743, 0.6377, 0.0539], ["Se", 0.8437, 0.3051, 0.992], ["Se", 0.841, 0.3056, 0.1156], ["Mo", 0.3393, 0.9696, 0.054], ["Se", 0.0078, 0.6378, 0.9914], ["Se", 0.0072, 0.6377, 0.1158], ["Mo", 0.1752, 0.137, 0.054], ["Se", 0.8399, 0.8039, 0.9917], ["Se", 0.8413, 0.8048, 0.1164], ["Mo", 0.3407, 0.4705, 0.0543], ["Se", 0.0074, 0.1374, 0.9927], ["Se", 0.008, 0.1372, 0.1154], ["Mo", 0.5074, 0.805, 0.0541], ["Se", 0.1749, 0.4713, 0.9918], ["Se", 0.1742, 0.4714, 0.1164], ["Mo", 0.5071, 0.3046, 0.0544], ["Se", 0.1736, 0.9704, 0.9914], ["Se", 0.1733, 0.9698, 0.1162], ["Mo", 0.6742, 0.6384, 0.0545], ["Se", 0.3409, 0.3045, 0.992], ["Se", 0.3405, 0.3036, 0.1167], ["Mo", 0.8397, 0.97, 0.054], ["Se", 0.5073, 0.6376, 0.9922], ["Se", 0.5073, 0.6381, 0.1164], ["Mo", 0.6754, 0.1382, 0.0538], ["Se", 0.3406, 0.8039, 0.9917], ["Se", 0.3403, 0.8043, 0.1163], ["Mo", 0.841, 0.4712, 0.0535], ["Se", 0.5061, 0.1367, 0.9929], ["Se", 0.5074, 0.1367, 0.1158], ["Mo", 0.007, 0.8044, 0.0536], ["Se", 0.6738, 0.4725, 0.9925], ["Se", 0.6747, 0.4711, 0.1164], ["Mo", 0.0084, 0.3053, 0.0542], ["Se", 0.6739, 0.9708, 0.9917], ["Se", 0.6745, 0.9719, 0.1165], ["Al", 0.8287, 0.2307, 0.7866], ["O", 0.2101, 0.6191, 0.8247], ["Al", 0.5737, 0.8342, 0.4063], ["Al", 0.9794, 0.1332, 0.247], ["O", 0.6087, 0.0065, 0.4161], ["Al", 0.1566, 0.8526, 0.6885], ["O", 0.1503, 0.2661, 0.3887], ["O", 0.5002, 0.3128, 0.7912], ["Al", 0.2446, 0.7874, 0.5212], ["Al", 0.8215, 0.3079, 0.6221], ["O", 0.6001, 0.1136, 0.316], ["Hf", 0.1277, 0.127, 0.5372], ["O", 0.1159, 0.1002, 0.7868], ["O", 0.5702, 0.9402, 0.6494], ["O", 0.2737, 0.8908, 0.467], ["O", 0.8242, 0.9089, 0.6484], ["Al", 0.8183, 0.535, 0.6046], ["O", 0.8598, 0.1707, 0.6177], ["O", 0.8871, 0.884, 0.8229], ["Al", 0.4411, 0.4102, 0.8246], ["O", 0.276, 0.8006, 0.7214], ["O", 0.1677, 0.928, 0.7485], ["O", 0.9256, 0.2323, 0.2148], ["Al", 0.4185, 0.6491, 0.4706], ["O", 0.2214, 0.1006, 0.318], ["O", 0.2958, 0.4759, 0.4655], ["O", 0.0932, 0.844, 0.8368], ["O", 0.0994, 0.1224, 0.875], ["O", 0.6819, 0.2404, 0.2188], ["Al", 0.2595, 0.7013, 0.375], ["O", 0.8654, 0.8091, 0.7352], ["O", 0.8302, 0.9735, 0.4472], ["O", 0.1337, 0.7537, 0.3848], ["O", 0.592, 0.773, 0.4649], ["O", 0.5337, 0.5244, 0.713], ["Al", 0.9676, 0.2992, 0.4879], ["Al", 0.5147, 0.644, 0.7459], ["Al", 0.5663, 0.2647, 0.5631], ["O", 0.6588, 0.9292, 0.5506], ["O", 0.921, 0.3009, 0.4259], ["O", 0.4519, 0.6006, 0.5405], ["Al", 0.7357, 0.103, 0.5623], ["Hf", 0.4658, 0.7861, 0.5787], ["O", 0.1489, 0.6849, 0.5778], ["O", 0.7955, 0.546, 0.7437], ["O", 0.9843, 0.0964, 0.7111], ["O", 0.9555, 0.9809, 0.3566], ["Hf", 0.0175, 0.3445, 0.3558], ["Al", 0.2125, 0.3053, 0.4491], ["O", 0.6734, 0.2042, 0.5868], ["Hf", 0.8456, 0.9729, 0.7633], ["Al", 0.1076, 0.1439, 0.343], ["O", 0.0984, 0.1693, 0.6105], ["O", 0.3482, 0.1167, 0.2187], ["O", 0.9306, 0.1645, 0.8098], ["O", 0.6942, 0.3067, 0.9017], ["O", 0.0696, 0.0598, 0.2282], ["Hf", 0.5792, 0.575, 0.5833], ["O", 0.6372, 0.8098, 0.7303], ["O", 0.8118, 0.0311, 0.271], ["O", 0.9097, 0.3835, 0.7516], ["O", 0.7207, 0.0547, 0.7604], ["O", 0.2398, 0.3656, 0.6815], ["Al", 0.7385, 0.8732, 0.5047], ["Al", 0.2014, 0.0492, 0.2527], ["O", 0.2713, 0.2016, 0.4717], ["Al", 0.8962, 0.7773, 0.5248], ["Al", 0.6536, 0.852, 0.6651], ["O", 0.8363, 0.1262, 0.3627], ["O", 0.5702, 0.7164, 0.6242], ["Al", 0.7935, 0.1134, 0.4278], ["Hf", 0.3599, 0.0932, 0.4683], ["Al", 0.4049, 0.3643, 0.6826], ["O", 0.2937, 0.9402, 0.6469], ["O", 0.9081, 0.3909, 0.8427], ["Hf", 0.6815, 0.3785, 0.8376], ["O", 0.1606, 0.5339, 0.3577], ["O", 0.6607, 0.8361, 0.3546], ["Al", 0.9522, 0.9329, 0.4211], ["O", 0.128, 0.9675, 0.4142], ["Al", 0.1918, 0.4645, 0.7141], ["Al", 0.1075, 0.2354, 0.8168], ["O", 0.8126, 0.4303, 0.6621], ["Al", 0.9002, 0.7969, 0.6708], ["O", 0.8056, 0.1639, 0.5027], ["O", 0.9169, 0.6624, 0.5601], ["O", 0.1303, 0.4016, 0.7768], ["Al", 0.4639, 0.2066, 0.7319], ["O", 0.0682, 0.945, 0.6679], ["O", 0.326, 0.6908, 0.5151], ["Al", 0.4106, 0.9021, 0.6772], ["O", 0.5514, 0.3325, 0.6877], ["O", 0.0716, 0.4521, 0.516], ["Hf", 0.7606, 0.1905, 0.275], ["O", 0.7542, 0.6261, 0.6452], ["O", 0.3959, 0.7162, 0.4119], ["O", 0.6664, 0.2115, 0.802], ["Hf", 0.2341, 0.9467, 0.3548], ["O", 0.0583, 0.2125, 0.4839], ["Hf", 0.9053, 0.7122, 0.7933], ["O", 0.4213, 0.1848, 0.5969], ["Al", 0.6758, 0.5004, 0.6969], ["O", 0.3096, 0.1962, 0.7128], ["Al", 0.0135, 0.5692, 0.5392], ["O", 0.3498, 0.7391, 0.6404], ["Hf", 0.2353, 0.8132, 0.7929], ["Al", 0.1382, 0.062, 0.7223], ["Al", 0.5138, 0.0297, 0.3678], ["O", 0.062, 0.2316, 0.3009], ["Al", 0.1852, 0.6124, 0.6283], ["O", 0.7241, 0.7219, 0.5337], ["Al", 0.0957, 0.7983, 0.4438], ["O", 0.2141, 0.4926, 0.5991], ["O", 0.4857, 0.0654, 0.7239], ["O", 0.9986, 0.6991, 0.6778], ["O", 0.0337, 0.6358, 0.773], ["O", 0.3426, 0.5946, 0.7412], ["Al", 0.5639, 0.0441, 0.7774], ["O", 0.9381, 0.9518, 0.533], ["O", 0.1696, 0.8876, 0.2791], ["O", 0.2435, 0.3326, 0.5473], ["O", 0.7933, 0.5769, 0.8418], ["O", 0.8936, 0.3539, 0.3079], ["Al", 0.2437, 0.4875, 0.5319], ["O", 0.4203, 0.4207, 0.62], ["O", 0.2157, 0.0092, 0.5394], ["Al", 0.2979, 0.5333, 0.8061], ["Al", 0.0617, 0.9797, 0.8371], ["O", 0.0933, 0.5227, 0.6829], ["Al", 0.9477, 0.0852, 0.6453], ["O", 0.5313, 0.4054, 0.8767], ["O", 0.3668, 0.8724, 0.3475], ["O", 0.0794, 0.6792, 0.4883], ["O", 0.4059, 0.0868, 0.3936], ["O", 0.3878, 0.9136, 0.5587], ["Al", 0.3278, 0.0161, 0.5882], ["O", 0.5271, 0.203, 0.5015], ["Al", 0.2375, 0.3525, 0.6131], ["O", 0.2731, 0.3699, 0.834], ["O", 0.6552, 0.443, 0.574], ["Al", 0.9384, 0.5312, 0.7117], ["O", 0.9333, 0.7913, 0.4584], ["O", 0.4812, 0.5794, 0.8091], ["O", 0.8983, 0.4415, 0.5791], ["Al", 0.0412, 0.494, 0.799], ["Al", 0.8024, 0.9752, 0.3334], ["O", 0.4261, 0.9253, 0.8114], ["H", 0.9833, 0.3248, 0.2056], ["H", 0.6166, 0.2691, 0.2222], ["H", 0.1692, 0.8144, 0.2615], ["H", 0.4188, 0.0991, 0.2283], ["H", 0.9096, 0.3769, 0.8782], ["H", 0.6181, 0.238, 0.9199], ["H", 0.5625, 0.4645, 0.9053], ["H", 0.0695, 0.1246, 0.9086]]}, "definitions": "The barrier for holes is the channel's valence edge less the insulator's, and that for electrons is the insulator's conduction edge less the channel's. By our own rule, the glass's valence edge passes over one filled level for every 20 anions, which in oxides usually puts it 0.2 to 0.7 eV under the highest, and with nitrogen can put it further. Its conduction edge passes over up to as many empty levels that are spread over fewer than ten atoms.", "run_times": ["r²SCAN and HSE06 on the channel in our DFT code, 2 runs (3 to 12 atoms): 10 to 58 s each on 16 vCPUs (AMD EPYC).", "melt, quench and vibrations of the glass with PET-MAD, 6 runs (117 atoms): 940 to 1,363 s each on 4 vCPUs (Intel Xeon).", "r²SCAN relaxation of the glass in our DFT code, 6 runs (117 atoms): 84 to 136 s each on 16 vCPUs (AMD EPYC).", "levels of the glass in our DFT code, once with HSE06 and twice with dielectric-dependent PBE0, 6 runs (117 atoms): 218 to 411 s each on 16 vCPUs (AMD EPYC).", "melt and quench of the film with PET-MAD, 16 runs (155 atoms): 2,540 to 5,944 s each on 4 vCPUs (AMD EPYC).", "relaxation of the sheet on the film with PET-MAD and D3, 16 runs (191 atoms): 430 to 1,486 s each on 4 vCPUs (AMD EPYC, Intel Xeon).", "r²SCAN+rVV10 relaxation of the stack in our DFT code, 16 runs (191 atoms): 97 to 291 s each on 16 vCPUs (AMD EPYC)."]}